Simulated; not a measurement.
{"material": "amorphous Si₈₀Zn₂₀ oxide", "family": "silicate glasses and oxynitrides", "design": {"base": "Si", "second": "Zn", "second_percent": 20, "third": null, "third_percent": 0, "fourth": null, "fourth_percent": 0, "nitrogen": 0}, "nominal_atomic_percent": {"O": 64.29, "Si": 28.57, "Zn": 7.14}, "method": "One cell of this glass, which learned potentials quenched from the melt and DFT then relaxed. One cell's values scatter about the glass's. Springs kept the hot anions from pairing. So fast a quench leaves more disorder than a real glass has, and the composition may really crystallise or unmix. VASP then calculated the cells in r²SCAN+rVV10 at one k-point, without spin. A cell counts as relaxed if no force is over 0.15 eV/Å. A learned potential proposes how the ions follow a strain or a field, and directions in which it slides are pinned. That can leave one cell's modulus a fifth too high. The moduli are Voigt's averages, an upper bound. Neighbours are counted within 1.32 times the cation's usual distance to its three nearest anions, and their means are over the cations. The mean bond length averages each kind of bond's median. The formation energy is from the elements' crystals and molecules, whose runs had their own cutoff and k-meshes, with no correction. The electrons' responses are plain r²SCAN's. The spectrum is of independent electrons on a finer mesh, with the empty bands raised by HSE06's shift. Tauc's line is fitted where α is 30,000 to 200,000 per cm, and no gap is given where it ends well below the cells' lowest transitions. The index is at 633 nm, from ε∞ in a finite field, with that spectrum's dispersion.", "check_against_measurements": {"summary": "Against measurements on dense films and bulk glasses of oxides and oxynitrides, this method's mean error, and its root-mean-square error in a change, were: density 1% low and 5% (45 cases); Young's modulus 18% low and 21% (29 cases); index 1% high and 3% (34 cases); dielectric constant κ 3% low and 37% (76 cases); Tauc gap 13% low and 23% (31 cases, and 1 with no value). Over amorphous materials of all sorts, they were 1% high and 2% for 50 bond lengths, and 1% high and 13% for 53 coordination numbers. No formation energy or thermal conductivity was compared.", "properties": {"density": {"bar": "met", "least_change_taken_as_resolved": "12%"}, "Young's modulus": {"bar": "missed, with an error in a change of 21% (23% among films), against a bar of 11% and 64% for predicting no change", "least_change_taken_as_resolved": "26%"}, "refractive index": {"bar": "missed, with an error in a change of 4.1% among films, against a bar of 3.5% and 19% for predicting no change", "least_change_taken_as_resolved": "7%"}, "dielectric constant κ": {"bar": "missed, with an error in a change of 37% (45% among films), against a bar of 15% and 90% for predicting no change", "least_change_taken_as_resolved": "57%"}, "Tauc gap": {"bar": "missed, with an error in a change of 23%, against a bar of 9% and 39% for predicting no change", "least_change_taken_as_resolved": "26%"}, "mean bond length": {"bar": "missed, with an error in a change of 2.7% among films, against a bar of 2% and 22% for predicting no change", "least_change_taken_as_resolved": "4%"}, "mean coordination number": {"bar": "missed, with an error in a change of 13% (15% among films), against a bar of 10% and 69% for predicting no change", "least_change_taken_as_resolved": "17%"}}}, "atoms_in_the_cell": {"O": 63, "Si": 28, "Zn": 7}, "density_g_per_cm3": 2.53, "youngs_modulus_gpa": 49.264, "mean_coordination": 3.886, "mean_bond_length_angstrom": 1.674, "formation_energy_ev_per_atom": -2.719, "static_dielectric_constant": 4.763, "refractive_index": 1.505, "tauc_gap_ev": 5.187, "bulk_modulus_gpa": 34.481, "shear_modulus_gpa": 19.52, "electronic_dielectric_constant": 2.236, "hse06_gap_between_levels_at_gamma_ev": 4.97, "failures": [], "structure_from_the_learned_potential": {"cubic_cell_side_angstrom": 11.473, "positions_angstrom": {"O": [[2.483, 6.887, 10.824], [1.587, 3.309, 7.339], [0.594, 9.888, 5.571], [3.191, 9.543, 9.991], [3.656, 9.612, 1.635], [7.012, 7.073, 8.331], [6.082, 0.132, 8.541], [8.608, 10.667, 3.751], [0.368, 1.843, 0.419], [6.927, 5.471, 0.329], [8.08, 5.275, 6.947], [11.322, 6.359, 10.697], [2.886, 2.002, 11.224], [4.514, 0.565, 6.289], [0.708, 8.787, 10.322], [2.535, 6.509, 3.541], [10.287, 9.652, 7.441], [5.657, 9.446, 10.053], [1.296, 10.172, 8.2], [2.124, 0.316, 1.776], [4.654, 5.578, 10.58], [9.35, 11.311, 1.31], [9.219, 0.39, 8.266], [0.054, 7.782, 3.98], [9.155, 5.69, 9.382], [3.442, 0.636, 8.634], [9.38, 1.684, 10.918], [7.442, 1.707, 1.143], [9.901, 2.879, 7.732], [1.487, 11.244, 10.767], [4.856, 6.913, 2.644], [5.129, 5.602, 4.594], [7.35, 6.091, 2.912], [10.982, 10.073, 2.983], [1.739, 5.816, 6.422], [6.414, 0.178, 4.614], [10.44, 1.121, 3.421], [4.127, 7.412, 8.81], [5.051, 0.52, 11.161], [0.947, 7.636, 1.259], [6.19, 3.611, 2.516], [8.151, 2.333, 3.542], [11.429, 1.56, 9.32], [6.799, 4.596, 9.321], [4.391, 1.952, 1.768], [6.613, 7.778, 4.807], [4.741, 2.247, 4.315], [4.472, 9.806, 7.688], [7.979, 10.333, 6.332], [3.692, 4.262, 2.863], [9.275, 6.656, 1.287], [1.978, 9.589, 3.423], [2.684, 5.184, 8.802], [10.197, 3.445, 4.854], [10.79, 3.873, 10.531], [8.609, 4.106, 1.671], [8.865, 1.112, 5.524], [5.398, 3.201, 11.104], [7.561, 11.202, 10.869], [7.93, 9.708, 8.812], [3.908, 11.301, 3.774], [11.443, 0.577, 6.962], [0.063, 5.252, 8.342]], "Si": [[10.665, 5.259, 9.7], [10.441, 1.445, 7.98], [10.852, 2.284, 10.671], [0.97, 7.396, 11.12], [4.744, 3.023, 2.899], [0.48, 9.357, 4.05], [1.739, 1.0, 0.328], [8.061, 5.648, 1.506], [8.425, 0.73, 0.31], [7.927, 11.331, 5.061], [3.475, 6.215, 9.723], [4.502, 1.938, 0.137], [1.619, 9.993, 9.778], [1.511, 4.866, 7.677], [4.625, 11.458, 7.789], [0.18, 10.439, 7.042], [3.952, 5.745, 3.458], [4.411, 8.954, 9.046], [7.773, 5.653, 8.504], [9.525, 2.108, 4.372], [8.862, 10.395, 7.7], [4.902, 0.695, 4.736], [5.992, 4.685, 10.718], [2.941, 10.69, 2.647], [6.132, 6.681, 3.764], [9.833, 11.206, 2.842], [6.815, 10.585, 9.591], [7.619, 2.942, 2.18]], "Zn": [[2.28, 1.915, 8.165], [10.74, 7.25, 2.187], [6.934, 7.254, 6.521], [9.386, 4.084, 6.417], [4.421, 10.325, 0.069], [2.693, 7.921, 2.174], [1.154, 6.52, 4.907]]}}, "structure_relaxed_by_dft": {"cubic_cell_side_angstrom": 11.391, "positions_angstrom": {"O": [[2.472, 6.882, 10.849], [1.5, 3.246, 7.342], [0.657, 9.844, 5.539], [3.188, 9.451, 9.928], [3.667, 9.51, 1.62], [6.882, 7.086, 8.211], [6.077, 0.089, 8.48], [8.612, 10.572, 3.717], [0.379, 1.87, 0.448], [6.853, 5.468, 0.241], [8.073, 5.345, 6.849], [11.25, 6.345, 10.549], [2.897, 2.015, 11.171], [4.53, 0.546, 6.257], [0.688, 8.77, 10.261], [2.426, 6.378, 3.481], [10.242, 9.553, 7.37], [5.646, 9.317, 9.996], [1.32, 10.127, 8.146], [2.123, 0.303, 1.806], [4.522, 5.409, 10.517], [9.386, 11.159, 1.251], [9.162, 0.346, 8.245], [11.379, 7.74, 3.979], [9.005, 5.698, 9.347], [3.416, 0.605, 8.587], [9.3, 1.709, 10.862], [7.504, 1.624, 1.329], [9.714, 2.85, 7.747], [1.507, 11.197, 10.708], [4.713, 6.825, 2.542], [5.048, 5.529, 4.496], [7.245, 6.091, 2.816], [11.008, 10.065, 2.963], [1.715, 5.733, 6.356], [6.428, 0.211, 4.545], [10.326, 1.201, 3.327], [4.066, 7.298, 8.771], [5.029, 0.466, 11.0], [0.885, 7.632, 1.277], [6.143, 3.604, 2.466], [8.14, 2.605, 3.683], [11.36, 1.557, 9.267], [6.675, 4.595, 9.151], [4.456, 1.835, 1.739], [6.454, 7.766, 4.696], [4.709, 2.233, 4.289], [4.456, 9.692, 7.632], [7.927, 10.225, 6.291], [3.622, 4.154, 2.76], [9.174, 6.693, 1.212], [2.027, 9.446, 3.42], [2.465, 5.184, 8.825], [10.324, 3.392, 4.968], [10.708, 3.883, 10.44], [8.547, 4.121, 1.587], [8.868, 1.087, 5.489], [5.461, 3.108, 10.997], [7.518, 11.113, 10.832], [7.916, 9.584, 8.794], [3.928, 11.179, 3.767], [11.356, 0.598, 6.916], [11.29, 5.211, 8.166]], "Si": [[10.525, 5.256, 9.599], [10.34, 1.44, 7.942], [10.778, 2.297, 10.616], [0.936, 7.385, 11.062], [4.723, 2.958, 2.847], [0.523, 9.285, 4.036], [1.748, 1.016, 0.37], [7.978, 5.655, 1.418], [8.408, 0.704, 0.348], [7.917, 11.236, 5.024], [3.373, 6.146, 9.706], [4.521, 1.88, 0.106], [1.637, 9.948, 9.722], [1.406, 4.812, 7.618], [4.609, 11.35, 7.749], [0.203, 10.378, 6.996], [3.843, 5.628, 3.381], [4.399, 8.835, 8.987], [7.668, 5.677, 8.399], [9.522, 2.158, 4.404], [8.814, 10.274, 7.661], [4.904, 0.684, 4.708], [5.931, 4.623, 10.586], [2.958, 10.575, 2.646], [6.005, 6.641, 3.661], [9.82, 11.145, 2.8], [6.793, 10.474, 9.553], [7.611, 2.974, 2.23]], "Zn": [[2.167, 1.833, 8.182], [10.589, 7.315, 2.173], [6.851, 7.242, 6.391], [9.45, 4.159, 6.448], [4.438, 10.201, 0.081], [2.707, 7.805, 2.101], [1.073, 6.435, 4.858]]}}, "run_times": ["melt and quench on the learned potential PET-MAD-S 1.6 (with VASP's single points, to correct its pressure), 6 runs (98 to 101 atoms): 7,512 to 8,126 s each on 4 vCPUs (AMD EPYC).", "r²SCAN+rVV10 relaxation in VASP, 6 runs (98 to 101 atoms): 575 to 4,090 s each on 16 vCPUs (AMD EPYC, Intel Xeon).", "r²SCAN response to a field in VASP, 4 runs (98 to 101 atoms): 1,590 to 2,271 s each on 16 vCPUs (AMD EPYC).", "r²SCAN response to a field in VASP (again, by damped steps, as the Born charges had missed their sum rule), 4 runs (98 to 101 atoms): 1,680 to 2,824 s each on 16 vCPUs (AMD EPYC, Intel Xeon).", "r²SCAN+rVV10 force constants in VASP, 4 runs (98 to 101 atoms): 867 to 1,365 s each on 16 vCPUs (AMD EPYC, Intel Xeon).", "r²SCAN+rVV10 elastic constants in VASP, 6 runs (98 to 101 atoms): 1,898 to 3,241 s each on 16 vCPUs (AMD EPYC, Intel Xeon).", "HSE06 levels in VASP, 4 runs (98 to 101 atoms): 171 to 245 s each on 16 vCPUs (AMD EPYC, Intel Xeon).", "r²SCAN optical spectrum in VASP, 4 runs (98 to 101 atoms): 456 to 879 s each on 16 vCPUs (AMD EPYC, Intel Xeon)."]}